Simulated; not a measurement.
{"formula": "K3YF6", "space_group": "P2_1/c", "property": "relaxed structure and ground state", "method": {"name": "revPBE+D3", "program": "dft", "in_general": "The crystal is relaxed with density functional theory in a plane-wave PAW code, using revPBE+D3, with spin. That is revPBE, a GGA functional, with the D3(BJ) correction for dispersion forces. DFT starts from a learned potential's guess (PET-MAD or PET-OMat) where that lies near the starting structure, and from the starting structure too where the guess goes far. A few collinear magnetic orders are tried wherever a moment survives, and the relaxation keeps the starting symmetry unless such an order lowers it. All this is at 0 K, for perfectly ordered crystals, without zero-point energy, spin–orbit coupling or a Hubbard U."}, "values": {"volume_Å3_per_atom": 19.48, "density_g_per_cm3": 2.73, "formation_energy_eV_per_atom": -3.358, "band_gap_eV": 6.79, "least_direct_gap_eV": 6.87, "magnetic_order": "none"}, "structure": {"cell": {"a": 6.403, "b": 6.653, "c": 11.104, "beta": 124.54}, "sites": [["K", "2a", 0, 0, 0], ["K", "4e", 0.2304, 0.0508, 0.7454], ["Y", "2d", 0.5, 0, 0.5], ["F", "4e", 0.1713, 0.1761, 0.45], ["F", "4e", 0.2607, 0.7297, 0.428], ["F", "4e", 0.3927, 0.0592, 0.2773]], "relaxed_in": "revPBE+D3", "starting_structure": "a calculated one from the Materials Project", "before_relaxation": {"space_group": "P2_1/c", "cell": {"a": 6.282, "b": 6.567, "c": 10.779, "beta": 124.17}, "sites": [["K", "2a", 0, 0, 0], ["K", "4e", 0.2237, 0.0563, 0.7431], ["Y", "2d", 0.5, 0, 0.5], ["F", "4e", 0.1695, 0.1776, 0.4501], ["F", "4e", 0.252, 0.7318, 0.4235], ["F", "4e", 0.3944, 0.0634, 0.2741]]}}, "notes_on_the_results": {"notes": ["Relaxed K₃YF₆: space group P2_1/c, 20 atoms in the primitive cell, 19.48 Å³ per atom, 2.73 g/cm³", "Neighbours: K1 has 6 F (2 at 2.62, 2 at 2.68 and 2 at 2.70 Å) [KF₆ octahedron, angles 84 to 96°]. K2 has 8 F at 2.67 to 3.43 Å [1 more F at 3.92 Å]. Y has 6 F (4 at 2.19 and 2 at 2.20 Å) [YF₆ octahedron]. F1 has 1 Y at 2.19 Å and 4 K (2 at 2.62 to 2.70 and 2 at 3.10 to 3.19 Å). F2 has 1 Y at 2.20 Å and 4 K (3 at 2.68 to 2.98 and 1 at 3.43 Å). F3 has 1 Y at 2.19 Å and 3 K (1 at 2.67, 1 at 2.68 and 1 at 2.74 Å). The shortest K–K distance is 3.74 Å and K–Y 3.79 Å.", "Formation energy: −3.358 eV per atom, from bcc K (space group Im-3m), hcp Y (space group P6_3/mmc) and F₂ molecules.", "Magnetism: no moments survive from a start with parallel spins.", "Band gap (revPBE+D3): 6.79 eV, indirect, from the zone-boundary point k = (0.5, 0, 0) to Γ. The least direct gap is 6.87 eV, at Γ. Here k is in the reciprocal axes of the conventional cell."]}, "run_times": {"this_calculation": ["revPBE+D3 single point, 2 runs (20 atoms): 9 s (24 k-points, spin-polarised) and 12 s (96 k-points) on 4 vCPUs (AMD EPYC).", "revPBE+D3 relaxation (20 atoms, 24 k-points, 5 steps): 10 s on 4 vCPUs (AMD EPYC).", "revPBE+D3 single point with band energies (20 atoms, 24 k-points, bands at 79 k-points): 10 s on 16 vCPUs (Intel Xeon).", "revPBE+D3 single point with band energies (20 atoms, 24 k-points, bands at 35 k-points): 12 s on 4 vCPUs (AMD EPYC).", "s-dftd3, D3 dispersion energies at several volumes (20 atoms): 1 s on 4 vCPUs (AMD EPYC).", "Together these used 5.6 vCPU-minutes."]}}